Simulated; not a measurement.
{"formula": "Zn3Al2", "space_group": "Fddd", "property": "Bader charges", "method": {"name": "r²SCAN, with Bader's analysis of the density", "program": "our DFT code", "known_error": "In our tests on over 100 crystals, our DFT code's and VASP's mean charges of an element differed by 0.01 e in the median, and by about 0.3 e at most, in perchlorates, where our DFT code's match a calculation with all the electrons."}, "notes": ["A Bader charge is not an oxidation state: in a salt it's usually smaller, and in an alloy it also counts how the atoms share the space.", "Our own script averages the atoms' charges, and gives any maximum of the density on a bond between two like atoms of a non-metal or metalloid to those atoms.", "Electrons between the atoms, as in an electride, count as an atom's unless the density has a maximum there."], "caution": "The crystal's structure or ground state is in some doubt; see the notes after the results.", "structure": {"origin_choice": 2, "cell": {"a": 4.508, "b": 9.454, "c": 14.525}, "sites": [["Zn", "8a", 0.125, 0.125, 0.125], ["Zn", "16g", 0.125, 0.125, 0.5277], ["Al", "16g", 0.125, 0.125, 0.3206]], "relaxed_in": "r²SCAN", "starting_structure": "a calculated one from the Alexandria database"}, "values": {"mean_charges_e": {"Zn": -0.4, "Al": 0.59}, "mean_basin_volumes_Å3": {"Zn": 16.6, "Al": 13.8}}, "ground_state": {"method": "r²SCAN", "program": "our DFT code", "energy_above_hull_meV_per_atom": 65, "magnetic_order": "none"}, "notes_on_the_results": {"notes": ["The remaining notes are on the crystal's structure and ground state.", "Another structure of this formula, one from Alexandria in space group R-3m, lies 38 meV per atom below the crystal."]}, "run_times": {"this_property": ["Our DFT code, r²SCAN single point with Bader charges (10 atoms, 648 k-points): 23 s on 4 vCPUs (AMD EPYC)."]}}